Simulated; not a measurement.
{"formula": "InSnCl3", "space_group": "R3c", "property": "band gap", "method": {"name": "HSE06, without phonons or spin–orbit coupling, but for the values that name the coupling", "program": "dft", "known_error": "In our tests on 31 oxides and halides of Zn, Cd, Ga, In, Ge, Sn or Sb, HSE06's gap was nearly always narrower than the measured one, by 0.55 eV on average."}, "notes": ["HSE06's band edges were sought on its k-mesh, at points where the ground state's bands lie at or near their edges, and where its own levels pointed to a narrower gap. So a place that symmetry doesn't fix is usually taken from those bands, and is only rough.", "The change that spin–orbit coupling makes to the gap is from HSE06 made self-consistent with it.", "If this is a halide perovskite, its gap with the coupling is far too narrow: in our tests by 0.5 eV with germanium, and in static cubic cells by 1.1 to 2.1 with tin and 1.5 with lead.", "Coordinates of k are in the reciprocal axes of the conventional cell."], "caution": "The crystal's structure or ground state is in some doubt; see the notes after the results.", "structure": {"cell": {"a": 8.131, "c": 15.473}, "sites": [["In", "6a", 0, 0, 0], ["Sn", "6a", 0, 0, 0.2543], ["Cl", "18b", 0.0949, 0.4057, 0.3153]], "relaxed_in": "r²SCAN+rVV10", "starting_structure": "a calculated one from the Alexandria database"}, "values": {"band_gap_eV": 3.7, "gap_type": "indirect", "valence_top_at": "near k = (0, 0.33, 0.67)", "conduction_bottom_at": "near k = (0, 0.58, 0.54)", "least_direct_gap_eV": 3.77, "least_direct_gap_at": "near k = (0, 0.55, 0.69)", "band_gap_with_spin_orbit_eV": 3.65, "least_direct_gap_with_spin_orbit_eV": 3.72}, "ground_state": {"method": "r²SCAN+rVV10", "program": "dft", "energy_above_hull_meV_per_atom": 56, "band_gap_eV": 3.22, "band_gap_with_spin_orbit_eV": 3.17, "magnetic_order": "none"}, "notes_on_the_results": {"notes": ["At their nearest, the two edges' k-points lie 0.22 Å⁻¹ apart.", "The remaining notes are on the crystal's structure and ground state.", "The crystal's relaxation moved far from the starting structure.", "Another structure of this formula, one from the Materials Project in space group Fmm2, lies 9 meV per atom below the crystal."]}, "run_times": {"this_property": ["HSE06 single point with band energies, 2 runs (10 atoms, 3×3×3 k-mesh): 13 s (bands at 5 k-points) and 27 s (bands at 2 k-points) on 16 vCPUs.", "HSE06+SOC single point with band energies (10 atoms, 3×3×3 k-mesh, bands at 2 k-points): 4.4 min on 16 vCPUs (Intel Xeon).", "Together these used 81 vCPU-minutes."]}}